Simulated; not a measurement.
{"title": "A matched pair for the selective deposition of SiGe or Ge: GeCl₄, with no inhibitor, on bare SiGe and on SiO₂", "precursor": "GeCl₄ [germanium tetrachloride]", "series": ["Selective deposition: GeCl₄ [germanium tetrachloride], with no inhibitor, on two surfaces. The first is each member in turn, and the second is amorphous SiO₂ with 4.1 OH per nm²", "Selective deposition: each precursor, with no inhibitor, on two surfaces. The first is bare Si₀.₅Ge₀.₅(100), with buckled dimers (p(2×2)), and the second is amorphous SiO₂ with 4.1 OH per nm²"], "method": "Plane-wave PAW DFT, on periodic slabs. Learned potentials quenched any glass and proposed the poses and paths, and r²SCAN+rVV10 refined the lowest, so it gives the structures, bond lengths and charges. The other functionals' energies are single points on those structures, with hybrids only where the slab has a gap. A lower pose or path may exist, and only a few sorts of first reaction were searched.", "known_errors": "Such calculations failed our test of whether they predict a measured selectivity. A kinetic rule, which we fixed beforehand, turned their energies into a call of growth on one surface, on the other, or with no selectivity. It was right for 22 of 50 published cases (44%), where always saying “no selectivity” is right for 25. Of the 25 selective cases it got 6 and had 3 backwards, and it called 9 of the other 25 selective. Where all the functionals agreed it was right for 19 of 38. On 24 further cases it got 11, as does that same guess. This tests the slabs, the energies and that rule together, and says nothing of any one energy's accuracy. The simpler comparisons of rates that are given here weren't tested themselves, and neither they nor the methods' agreement should be read as a forecast of whether or where a film grows. Each surface is one small, ideal patch, which is taken to stay as it is. A rate is that of the most reactive site that was found, however scarce, so a face with few such sites can seem as reactive as one with many. Steps, grain boundaries, dirt, later reactions, the precursor's decomposition in the gas and the growth of nuclei are left out, so a ratio of first steps' rates isn't a film's selectivity. This method's transition states missed our check against measurements: r²SCAN+rVV10 put 18 of 19, mostly of small molecules on silicon and metals, lower against the gas than experiments do, and was off by 0.38 eV on average (76% of their mean size, or 3.7 decades in a rate at 250 °C), and rev-vdW-DF2 by 0.30 eV (59%). A second check judged r²SCAN+rVV10's mean errors by pass marks that we fixed beforehand. Its measurements are mostly of small molecules, and its desorptions mostly of weakly bound ones, near 200 K. The 55 free-energy barriers to desorption from metals were 22% off, mostly too high, which passes, but is no better than guessing one value for all (rev-vdW-DF2 was 30% off, mostly too low, and misses). Without Au and Ag r²SCAN+rVV10's error is 32%, which would miss. The 31 on bare oxides and graphite were 18% off, which passes (rev-vdW-DF2 was 29% off, and misses). The 20 prefactors of desorption were 1.5 decades off, mostly too high, which only just passes, but is no better than guessing one value for all. The 16 free-energy barriers to a first reaction on metals were 26% off, mostly too low, which misses (rev-vdW-DF2 was 26% off, mostly too low, and misses). The 14 free-energy barriers to a layer's decomposition on metals were 51% off, mostly too high, which misses, and is no better than guessing one value for all (rev-vdW-DF2 was 50% off, and misses). The worst was four times too high, in a perfect layer that left its fragments no free site, and 3 more layers gave no value. The 10 chances that a precursor reacts at a collision were 4.2 decades off, too high in 8, which misses, and is no better than guessing one value for all (rev-vdW-DF2 was 4.0 decades off, too high in 8, and misses). About half of those references are our estimates from the dose that saturates a face, whereas the calculation is for its best site. The 12 chances that H₂ or CH₄ reacts at a collision with a metal were 1.6 decades off, too high in 12, which passes (rev-vdW-DF2 was 1.0 decades off, too high in 10, and passes). The 43 full layers' densities were 27% off, which misses. On metals the outcome was right for 42 of 43 molecules that react on heating, and 18 of 27 that leave whole, which misses. Another 5 of its slowest cases hadn't ended. No rate was checked for a precursor of Mo, Ru or Hf, on a native oxide, or for any precursor on a layer. The SiO₂ slab isn't in its lowest form. The values here count from the slab as it was prepared, unless they say otherwise.", "definitions": "Energies are electronic ones, in eV, with no zero-point term. A binding energy, a top and a reaction energy count from the surface and the molecule apart, and are negative where they lie lower. A reaction's top is its highest saddle, or what stands in for one, and its products may lie higher still. Its barrier is that top above the whole molecule's bound state, as it's given. No barrier was searched between that state and the gas or a path's start, so the desorption barrier is taken as the binding's size. A reaction's values are those of the site where its path was followed, and its product may lie lower at another. A table of the fastest reaction's rates takes each method's own fastest at each temperature. A star marks what is bound to the surface, and ·H a molecule or ligand that has taken up a hydrogen.", "rates": {"about": "Rates are by transition-state theory, from each named method's energies on r²SCAN+rVV10's structures, with a value for each temperature. The spread is the range of the methods' logarithms. rev-vdW-DF2 and optB88-vdW are close kin, so their agreement shows little. Gases are ideal, with their translation, rigid rotation, symmetry number and spin. Calculated vibrations are r²SCAN+rVV10's harmonic ones, of the whole molecule and of the surface's light atoms that it engages. A small imaginary one counts as real, and any under 50 cm⁻¹ is raised to that. Every site is taken to cover 0.2 nm², to match the calculated one, to ignore its neighbours and to trap each molecule that strikes it while it's empty. Desorption follows from that by detailed balance. “At once” marks a constant over kT/h, about 10¹³ s⁻¹, where this theory fails and no spread is given. A reaction's rate is how fast an unreacted site is converted for good, if that were its only reaction. A product can fall back until its by-product leaves, or until a further step uses it up, which is assumed to take a second. Only the time that a site spends unreacted is counted, so a rate can exceed that step's. The rate includes the wait for a molecule, so it can't exceed the collisions, and methods that all reach that limit may still differ on the barrier. Tunnelling, other conformers and a weakly bound molecule's free gliding are left out, so the spread isn't the whole error. These are single steps on an ideal face, and not rates of growth.", "celsius": [400, 500, 600], "pressures_Pa": {"precursor": 10}}, "surfaces": {"bare SiGe": {"is": "bare Si₀.₅Ge₀.₅(100), with buckled dimers (p(2×2))", "note": "The alloy is one random arrangement, with each layer half Ge and every dimer Si–Ge, whereas Ge gathers at a real face.", "slab's_band_edges_from_the_vacuum_eV": {"r²SCAN+rVV10": {"highest_filled": -5.3, "lowest_empty": -4.73}, "HSE06-D3(BJ)": {"highest_filled": -5.44, "lowest_empty": -4.52}}}, "SiO₂": {"is": "amorphous SiO₂ with 4.1 OH per nm²", "note": "This is one patch of 1.5 nm² of one glass, whose sites differ from each other and from other patches'. It has strained small rings, and hollows about 5 Å deep.", "its_form_here": "These are the values of another form of the surface, 0.02 eV below the prepared one in r²SCAN+rVV10, to which it relaxed once a molecule was taken off.", "slab's_band_edges_from_the_vacuum_eV": {"r²SCAN+rVV10": {"highest_filled": -7.93, "lowest_empty": -1.73}, "HSE06-D3(BJ)": {"highest_filled": -8.87, "lowest_empty": -1.55}}}}, "precursor_on_the_clean_surfaces": {"bare SiGe": {"cell": "1.22 nm², 72 atoms before the gas, 2×2 k-points and 510 eV", "doubts": ["Scissions were searched for within a row of dimers. One across the trough between two rows is given only if a pose fell that way, and its top might be lower, as one molecule's was by 0.25 eV."], "whole_molecule": {"held_by": "no bond or hydrogen bond, going by distances", "shortest_distances_Å": {"its Cl to the face's Si": 3.25}, "binding_energy_eV": {"r²SCAN+rVV10": -0.48, "rev-vdW-DF2": -0.45, "optB88-vdW": -0.59, "HSE06-D3(BJ)": -0.68, "spread": "0.23 eV (48%)"}, "vibrations": "calculated", "desorption": {"log10_rate_constant_per_second": {"r²SCAN+rVV10": [13.0, "at once", "at once"], "rev-vdW-DF2": ["at once", "at once", "at once"], "optB88-vdW": [12.1, 12.6, 12.9], "HSE06-D3(BJ)": [11.4, 11.9, 12.3]}}}, "fastest_reaction_by_r²SCAN+rVV10_at_500_C": {"equation": "GeCl₄ → GeCl₃* + Cl*", "doubts": ["Some of these results are doubtful; see the notes after them."], "sort": "scission of its Ge–Cl bond", "lengths_at_its_top_Å": {"Ge–Cl, parting": 2.24, "Ge–Ge, forming": 3.47, "Cl–Si, forming": 2.43}, "barrier_eV": {"r²SCAN+rVV10": 0.16, "rev-vdW-DF2": 0.18, "optB88-vdW": 0.2, "HSE06-D3(BJ)": 0.23, "spread": "0.07 eV (44%)"}, "top_eV": {"r²SCAN+rVV10": -0.32, "rev-vdW-DF2": -0.27, "optB88-vdW": -0.38, "HSE06-D3(BJ)": -0.45, "spread": "0.18 eV (56%)"}, "reaction_energy_eV": {"r²SCAN+rVV10": -3.09, "rev-vdW-DF2": -2.88, "optB88-vdW": -3.07, "HSE06-D3(BJ)": -3.26, "spread": "0.38 eV (12%)"}, "vibrations": "calculated", "log10_prefactor_per_second_at_500_C": 12.3, "notes_on_the_results": {"doubts": ["Its reaction energy is that of a lower form of the product, to which no way was calculated."]}}, "log10_rate_of_the_fastest_reaction_per_site_per_second": {"r²SCAN+rVV10": [2.3, 2.1, 1.9], "rev-vdW-DF2": [1.9, 1.8, 1.7], "optB88-vdW": [2.8, 2.5, 2.3], "HSE06-D3(BJ)": [3.2, 2.9, 2.7], "spread": [1.3, 1.1, 1.0]}}, "SiO₂": {"cell": "1.45 nm², 101 atoms before the gas, 1×1 k-points and 540 eV", "whole_molecule": {"held_by": "1 hydrogen bond between its Cl and the face's H", "shortest_distances_Å": {"its Cl to the face's H": 2.28}, "bader_charge_of_the_bound_molecule_e": 0.04, "binding_energy_eV": {"r²SCAN+rVV10": -0.61, "rev-vdW-DF2": -0.56, "optB88-vdW": -0.81, "HSE06-D3(BJ)": -0.77, "ωB97M-V": -0.64, "spread": "0.25 eV (41%)"}, "vibrations": "calculated", "desorption": {"log10_prefactor_per_second_at_500_C": 15.5, "log10_rate_constant_per_second": {"r²SCAN+rVV10": [12.2, 12.6, 12.9], "rev-vdW-DF2": [12.6, 13.0, 13.2], "optB88-vdW": [10.7, 11.3, 11.8], "HSE06-D3(BJ)": [11.0, 11.6, 12.0], "ωB97M-V": [12.0, 12.4, 12.8], "spread": [1.9, 1.7, 1.4]}}}, "fastest_reaction_by_r²SCAN+rVV10_at_500_C": {"equation": "O–H* + GeCl₄ → O–GeCl₃* + HCl", "sort": "exchange of its Cl with the face's O–H", "lengths_at_its_top_Å": {"O–H, parting": 0.99, "Ge–Cl, parting": 2.64, "H–Cl, forming": 2.06, "Ge–O, forming": 1.89}, "barrier_eV": {"r²SCAN+rVV10": 0.99, "rev-vdW-DF2": 1.03, "optB88-vdW": 1.16, "HSE06-D3(BJ)": 1.19, "ωB97M-V": 1.14, "spread": "0.20 eV (20%)"}, "top_eV": {"r²SCAN+rVV10": 0.38, "rev-vdW-DF2": 0.47, "optB88-vdW": 0.35, "HSE06-D3(BJ)": 0.41, "ωB97M-V": 0.5, "spread": "0.15 eV (39%)"}, "reaction_energy_with_the_by_product_in_the_gas_eV": {"r²SCAN+rVV10": 0.16, "rev-vdW-DF2": 0.21, "optB88-vdW": 0.1, "HSE06-D3(BJ)": 0.11, "ωB97M-V": 0.09, "spread": "0.12 eV (75%)"}, "desorption_barrier_of_the_by_product_eV": {"r²SCAN+rVV10": 0.38, "rev-vdW-DF2": 0.32, "optB88-vdW": 0.38, "HSE06-D3(BJ)": 0.36, "ωB97M-V": 0.32, "spread": "0.06 eV (16%)"}, "vibrations": "calculated", "log10_prefactor_per_second_at_500_C": 11.5}, "log10_rate_of_the_fastest_reaction_per_site_per_second": {"r²SCAN+rVV10": [-3.1, -2.7, -2.4], "rev-vdW-DF2": [-3.8, -3.3, -3.0], "optB88-vdW": [-2.9, -2.5, -2.2], "HSE06-D3(BJ)": [-3.4, -2.9, -2.6], "ωB97M-V": [-4.0, -3.5, -3.1], "spread": [1.1, 1.0, 0.9]}}}, "comparison": {"about": "These are calculated steps on ideal slabs, and no forecast of whether or where a film grows, even where the methods agree. A rule that we built on such steps called 22 of 50 published cases of selective deposition rightly (44%), where always saying “no selectivity” gets 25. What follows comes from the same states as the rates above. The precursor's uptake is how often an empty site gains it for at least a second. Where the bound molecule stays that long, every collision is assumed to count, less any that a calculated saddle before that state turns back. Otherwise it's the collisions times the chance of its likeliest reaction that leaves its central atom there. It has a range where a product can fall back or carry that atom off, or where the whole molecule, if it ignored its neighbours, would fill most sites but leaves within a second, as the further step that uses that state up takes a second or no time. Where r²SCAN+rVV10 has a by-product leave within that second, its calculated exit is the further step, and gives no range.", "log10_of_the_precursor's_uptake_on_bare SiGe_over_that_on_SiO₂": {"r²SCAN+rVV10": [5.3, 4.8, 4.3], "rev-vdW-DF2": [5.7, 5.1, 4.6], "optB88-vdW": [5.6, 5.0, 4.6], "HSE06-D3(BJ)": [6.6, 5.9, 5.3], "spread": [1.3, 1.1, 1.0]}, "at_500_C": "By r²SCAN+rVV10, on bare SiGe the precursor is taken up by reacting (GeCl₄ → GeCl₃* + Cl*), at about 10^2 s⁻¹. On SiO₂ the precursor is taken up by reacting (O–H* + GeCl₄ → O–GeCl₃* + HCl), at about 10^-3 s⁻¹. On SiO₂ part of that reaction's way has no calculated top, so the rate may be too high. Its calculated uptake is at least tenfold faster on bare SiGe by all 4 methods."}, "run_times": {"about": "Measured hours of all the calculations that this pair draws on, most of which other records share. A card is a GPU.", "programs": ["dft", "dft", "PET-MAD-S 1.6.0", "simple-dftd3 1.7"], "r²SCAN+rVV10": {"core_hours": 144.2}, "rev-vdW-DF2": {"core_hours": 7.21}, "optB88-vdW": {"core_hours": 9.36}, "HSE06-D3(BJ)": {"core_hours": 48.29}, "ωB97M-V": {"core_hours": 25.46, "card_hours": 0.01}, "searches, and other runs": {"core_hours": 48.49, "card_hours": 0.09}}}